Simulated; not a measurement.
{"title": "Later ligand exchange, on hydroxylated monoclinic HfO₂(-111), with 2.3 terminal OH and 2.3 bridging OH per nm²: first AlMe₂(OiPr) monomer binds at O–H and loses Me as CH₄; and in this step the grafted group loses Me as CH₄ to another O–H", "sort": "later ligand exchange", "process": "Steps of this sort occur in a precursor's half-cycle of atomic layer deposition. These molecules and this surface are one of many combinations that were calculated for comparison, and need not be a working process.", "equation": "O–H* + O–AlMe(OiPr)* → (O)₂Al(OiPr)* + CH₄", "notation": "A star marks what is bound to the surface. The atoms before a grafted atom count the surface's hydrogens that its ligands have taken, and it may be bonded to more. Me is methyl and OiPr is isopropoxo.", "surface": "hydroxylated monoclinic HfO₂(-111), with 2.3 terminal OH and 2.3 bridging OH per nm², carrying the product of O–H* + AlMe₂(OiPr) → O–AlMe(OiPr)* + CH₄. Its Al atom is bonded to one O and one OH of the face's own", "molecules": ["AlMe₂(OiPr), isopropoxodimethylaluminium (DMAI)", "CH₄, methane"], "series": [{"series": "on several surfaces: first AlMe₂(OiPr) monomer binds at X–H and loses Me as CH₄; and in this step the grafted group loses Me as CH₄ to another X–H", "what_changes": "the surface", "here": "hydroxylated monoclinic HfO₂(-111), with 2.3 terminal OH and 2.3 bridging OH per nm²"}, {"series": "on hydroxylated monoclinic HfO₂(-111), with 2.3 terminal OH and 2.3 bridging OH per nm²: first a precursor of Al binds at O–H and loses Me as CH₄; and in this step the grafted group loses Me as CH₄ to another O–H", "what_changes": "the rest of the precursor", "here": "AlMe₂(OiPr) monomer"}, {"series": "on hydroxylated monoclinic HfO₂(-111), with 2.3 terminal OH and 2.3 bridging OH per nm²: AlMe₂(OiPr) monomer loses one Me after another, the first as it arrives from the gas", "what_changes": "the number of ligands already lost", "here": 1}], "method": {"slab": "The slab was cut from the bulk crystal, with 3 trilayers, of which the lowest is held. Water was split on it, at places that were sought with the learned potential PET-MAD and ranked in r²SCAN+rVV10. Its back has the same ending, which is held too. The cell has r²SCAN+rVV10's own lattice constants. A terminal OH can lean over to bridge two Hf at almost no change of energy, so an adsorbate can move it. On the like face of ZrO₂ every OH is bridging. For this record DFT relaxed all but the 45 held atoms of the slab's 141 (AlHf₃₆C₄H₂₁O₇₉), in a periodic cell of 11.87 by 12.09 Å at 114° (1.31 nm²) that is 27.5 Å high.", "dft": "Plane-wave PAW DFT in our DFT code, with a cutoff of 540 eV (around which the plane waves fade out), the Γ point alone, Gaussian smearing of 0.01 eV and a dipole correction. Each gas is one molecule in a box, at the same cutoff. Structures were converged on r²SCAN+rVV10's own forces, to 0.03 eV/Å unless a doubt says otherwise, by our optimiser, in which a learned potential only chooses the next point. Each energy is then a single point with a search for lower electronic states, magnetic ones included. The values in HSE06-D3(BJ), rev-vdW-DF2, RPBE and ωB97M-V are such single points on r²SCAN+rVV10's structures, and not those methods' own minima or saddles. RPBE has no dispersion term, so can put a state that dispersion binds, as it does a large adsorbed molecule, far too high.", "search": "Paths were searched with the potential PET-MAD (PET-MAD-S 1.6, learned from r²SCAN without spin), with D3(BJ) added. From 1 choice of reacting atoms it relaxed 197 poses with the bonds half made, tried to climb from 9 of them to saddles, and drove the bonds from 20 other starts, and found 29 paths, repeats included. A second learned potential made 127 further searches for saddles. 5 of the lowest paths were then tried in DFT. The record gives one that runs downhill from the gas if there is one, and otherwise the lowest, preferring those without side reactions. Each saddle has a negative curvature in DFT, and was followed down on both sides. A lower path, or another reaction altogether, may exist.", "zero_point_terms": "They are harmonic, from the vibrations of 10 atoms at and around the reacting bonds, with all the others held. Each is for r²SCAN+rVV10's own states, and needn't suit a method whose value is between others.", "warnings": "The optimiser's points go through the program's interface for dynamics, which can warn of a trajectory's energy whenever the search jumps to an unrelated structure. A real change of electronic state at a given structure shows against its single point, and is then listed as a doubt."}, "known_errors": ["This sort of step missed our check against measurements. Against 4 measured apparent activation energies, of silanes with silica's OH and of water with Al–CH₃, with zero-point terms added, r²SCAN+rVV10 was off by 0.27 eV on average (31% of their mean size), and too low in 2. On the same structures the error was 0.26 eV (30%) in HSE06-D3(BJ), 0.28 eV (33%) in rev-vdW-DF2, 0.48 eV (56%) in RPBE. Of 5 differences over 0.3 eV between those cases, r²SCAN+rVV10 had the right sign in 3, and was off by 0.45 eV (55%) on average. One reference was measured in supercritical CO₂, and one is our slope through two measured rates. No barrier of a metal precursor, or on a nitride, was checked. As a rough test of energies, one molecule's ligand exchanges in r²SCAN+rVV10 released this share of a whole cycle's measured heat, which includes the film's condensation: 72% for Al₂O₃.", "In 97 random steps of this kind, searched with one potential, a second search with twice the tries found a path more than 0.1 eV lower, or one with no barrier, in 16, where barriers averaged 0.9 eV. Three slower ones hadn't ended, and neither search can find a mechanism that wasn't among its routes.", "On our structures, mostly of non-metals, VASP's single points repeated 133 of r²SCAN+rVV10's barriers to 0.008 eV on average (1% of their mean size), and 159 reaction energies to 0.012 eV (1%). A finer k-mesh moved such values by under 0.01 eV on average (under 1%), and by 0.17 eV at most.", "Energies are electronic ones, extrapolated to no smearing, with no zero-point, thermal or entropy terms and no spin–orbit coupling. They hold for this slab and coverage, and the slab's size wasn't varied for this case."], "reacting_bonds": {"site_and_mechanism": "at an OH bonded to one Al and one Hf, with that group's own hydrogen", "bonds_to_form": ["H124–C127"], "bonds_to_break": ["O121–H124", "Al126–C127"]}, "outcome": "One saddle was found on the path.", "values": [{"quantity": "barrier", "definition": "The energy of the saddle less that of the surface before the step.", "eV": {"r²SCAN+rVV10": 1.7, "HSE06-D3(BJ)": 1.78, "rev-vdW-DF2": 1.66, "RPBE": 1.75, "ωB97M-V": 1.91}, "agreement": "The slab's 4 methods with dispersion span 0.25 eV, or 15% of r²SCAN+rVV10's value.", "zero_point_term_to_add_eV": {"r²SCAN+rVV10": -0.12}}, {"quantity": "reverse barrier", "definition": "The energy of the saddle less that of the path's end.", "eV": {"r²SCAN+rVV10": 1.03, "HSE06-D3(BJ)": 1.07, "rev-vdW-DF2": 0.99, "RPBE": 1.05, "ωB97M-V": 1.12}, "agreement": "The slab's 4 methods with dispersion span 0.13 eV, or 13% of r²SCAN+rVV10's value.", "zero_point_term_to_add_eV": {"r²SCAN+rVV10": -0.12}}, {"quantity": "reaction energy", "definition": "The energy of the products apart less that of the surface before the step. It's negative where the step releases energy. The surface after was relaxed from this path's end, and may not be in its lowest form.", "eV": {"r²SCAN+rVV10": 0.88, "HSE06-D3(BJ)": 0.94, "rev-vdW-DF2": 0.83, "RPBE": 0.6, "ωB97M-V": 1.01}, "agreement": "The slab's 4 methods with dispersion agree on the sign, and span 0.18 eV, or 20% of r²SCAN+rVV10's value. RPBE, without dispersion, has the same sign as r²SCAN+rVV10.", "zero_point_term_to_add_eV": {"r²SCAN+rVV10": -0.04}}, {"quantity": "reaction energy before anything leaves", "definition": "The energy of the path's end less that of the surface before the step.", "eV": {"r²SCAN+rVV10": 0.67, "HSE06-D3(BJ)": 0.7, "rev-vdW-DF2": 0.67, "RPBE": 0.7, "ωB97M-V": 0.79}, "agreement": "The slab's 4 methods with dispersion agree on the sign, and span 0.12 eV, or 18% of r²SCAN+rVV10's value. RPBE, without dispersion, has the same sign as r²SCAN+rVV10.", "zero_point_term_to_add_eV": {"r²SCAN+rVV10": 0.0}}, {"quantity": "desorption energy of what leaves", "definition": "The energy of the products apart less that of the path's end. It includes the surface's relaxation afterwards, and no barrier to it was searched for.", "eV": {"r²SCAN+rVV10": 0.21, "HSE06-D3(BJ)": 0.23, "rev-vdW-DF2": 0.16, "RPBE": -0.1, "ωB97M-V": 0.23}, "agreement": "The slab's 4 methods with dispersion agree on the sign, and span 0.07 eV, or 33% of r²SCAN+rVV10's value. RPBE, without dispersion, has the opposite sign to r²SCAN+rVV10.", "zero_point_term_to_add_eV": {"r²SCAN+rVV10": -0.04}}], "rate_constants": {"about": "log₁₀ of rates in s⁻¹ over one saddle at one site, by harmonic transition-state theory. Each takes its method's energies, and r²SCAN+rVV10's quantum vibrations of the atoms that the zero-point terms cover, with those under 50 cm⁻¹ raised to that. The spread is that of the methods with dispersion. It isn't the whole error, since tunnelling, other paths, anharmonic motion and the other atoms' entropy are left out. None is given where a barrier is too low for the theory, or from a molecule that the method binds by under 3kT. They haven't been checked against measurements, and aren't rates of growth or etching.", "tables": [{"of": "From the surface before the step over the saddle.", "rates": [{"celsius": 100, "log10_per_second": {"r²SCAN+rVV10": -8.4, "HSE06-D3(BJ)": -9.6, "rev-vdW-DF2": -8.0, "RPBE": -9.2, "ωB97M-V": -11.4}, "spread_in_decades": 3.4}, {"celsius": 200, "log10_per_second": {"r²SCAN+rVV10": -3.9, "HSE06-D3(BJ)": -4.8, "rev-vdW-DF2": -3.5, "RPBE": -4.5, "ωB97M-V": -6.2}, "spread_in_decades": 2.7}, {"celsius": 300, "log10_per_second": {"r²SCAN+rVV10": -0.9, "HSE06-D3(BJ)": -1.7, "rev-vdW-DF2": -0.6, "RPBE": -1.5, "ωB97M-V": -2.8}, "spread_in_decades": 2.2}, {"celsius": 400, "log10_per_second": {"r²SCAN+rVV10": 1.1, "HSE06-D3(BJ)": 0.5, "rev-vdW-DF2": 1.4, "RPBE": 0.7, "ωB97M-V": -0.5}, "spread_in_decades": 1.9}]}, {"of": "Backwards from the path's end over the saddle. The molecule can desorb instead, so this doesn't rank gases by how readily they react.", "rates": [{"celsius": 100, "log10_per_second": {"r²SCAN+rVV10": -0.4, "HSE06-D3(BJ)": -1.1, "rev-vdW-DF2": 0.0, "RPBE": null, "ωB97M-V": -1.8}, "spread_in_decades": 1.8}, {"celsius": 200, "log10_per_second": {"r²SCAN+rVV10": 2.1, "HSE06-D3(BJ)": 1.6, "rev-vdW-DF2": null, "RPBE": null, "ωB97M-V": 1.1}}, {"celsius": 300, "log10_per_second": {"r²SCAN+rVV10": 3.8, "HSE06-D3(BJ)": 3.4, "rev-vdW-DF2": null, "RPBE": null, "ωB97M-V": 2.9}}, {"celsius": 400, "log10_per_second": {"r²SCAN+rVV10": null, "HSE06-D3(BJ)": 4.6, "rev-vdW-DF2": null, "RPBE": null, "ωB97M-V": 4.3}}]}]}, "notes": ["A separate search over sites and conformers found no product of this equation alone that lies more than 0.05 eV below this path's."], "states": {"about": "All of these are r²SCAN+rVV10's, unless a key names another method. An atom's number is its place in the cell, and a bonded neighbour is any atom within about 1.3 times the sum of the covalent radii, which at a saddle can be a mere contact. Energies count from the surface before the step, with any arriving gas far away. An imaginary wavenumber is from DFT's curvature along a direction that the optimiser's model gave, so its size is a lower limit. Stiff vibrations are the harmonic ones above 1300 cm⁻¹, of the atoms around the reacting bonds alone. A slab's gap and edges are those of the whole thin slab at its k-points, surface states and underside included, so they aren't the material's own. Where a molecule has no bound empty level, its LUMO is a state of its box. The dipole is the whole cell's, and is positive where its positive end is on top.", "in_order": [{"state": "the surface before the step", "is": "a minimum", "energy_eV": 0.0, "lengths_Å": {"H124–C127": 3.03, "O121–H124": 0.96, "Al126–C127": 1.94}, "stiff_vibrations_per_cm": [1448, 1452, 3007, 3074, 3083, 3778], "bonded_neighbours_Å": {"O121": "H124 0.96, Al126 1.83, Hf98 2.21", "H124": "O121 0.96", "Al126": "O116 1.74, O134 1.81, O121 1.83, C127 1.94", "C127": "H128 1.09, H129 1.09, H130 1.10, Al126 1.94"}, "bader_charges_e": {"O121": -1.4, "H124": 0.59, "Al126": 2.52, "C127": -0.74}, "gap_eV": {"r²SCAN+rVV10": 4.85, "HSE06-D3(BJ)": 5.96}, "band_edges_from_the_vacuum_eV": {"r²SCAN+rVV10": {"highest_filled": -6.63, "lowest_empty": -1.78}, "HSE06-D3(BJ)": {"highest_filled": -7.36, "lowest_empty": -1.4}}, "dipole_e_Å": 0.28}, {"state": "the path's start", "is": "a minimum", "energy_eV": 0.02, "lengths_Å": {"H124–C127": 3.02, "O121–H124": 0.96, "Al126–C127": 1.94}}, {"state": "the saddle", "is": "a saddle", "energy_eV": 1.7, "lengths_Å": {"H124–C127": 1.4, "O121–H124": 1.3, "Al126–C127": 2.1}, "angles_deg": {"O121–H124–C127": 151, "Al126–C127–H124": 55}, "imaginary_wavenumber_per_cm": 1360, "stiff_vibrations_per_cm": [1449, 1464, 1877, 2974, 3080, 3135], "bonded_neighbours_Å": {"O121": "Al126 1.74, Hf98 2.08", "H124": "C127 1.40, Al126 1.74", "Al126": "O116 1.72, O121 1.74, O134 1.76, H124 1.74, C127 2.10", "C127": "H130 1.09, H129 1.09, H128 1.10, H124 1.40, Al126 2.10"}, "bader_charges_e": {"O121": -1.44, "H124": 0.41, "Al126": 2.54, "C127": -0.62}, "gap_eV": {"r²SCAN+rVV10": 4.85, "HSE06-D3(BJ)": 5.93}, "dipole_e_Å": 0.54}, {"state": "the path's end", "is": "a minimum", "energy_eV": 0.67, "lengths_Å": {"H124–C127": 1.09, "O121–H124": 2.57, "Al126–C127": 3.04}, "bonded_neighbours_Å": {"O121": "Al126 1.69, Hf98 2.01", "H124": "C127 1.09", "Al126": "O121 1.69, O116 1.75, O134 1.77, O96 1.92", "C127": "H130 1.09, H129 1.09, H128 1.09, H124 1.09"}, "bader_charges_e": {"O121": -1.49, "H124": 0.0, "Al126": 2.55, "C127": -0.03}, "gap_eV": {"r²SCAN+rVV10": 4.63, "HSE06-D3(BJ)": 5.77}, "dipole_e_Å": 0.23, "other_bonds_since_the_reactants": "O96–Al126 formed"}, {"state": "the surface after the step", "is": "a minimum", "bonded_neighbours_Å": {"O121": "Al126 1.69, Hf98 2.01", "Al126": "O121 1.69, O116 1.75, O134 1.76, O96 1.90"}, "bader_charges_e": {"O121": -1.49, "Al126": 2.55}, "gap_eV": {"r²SCAN+rVV10": 4.65, "HSE06-D3(BJ)": 5.8}, "band_edges_from_the_vacuum_eV": {"r²SCAN+rVV10": {"highest_filled": -6.56, "lowest_empty": -1.92}, "HSE06-D3(BJ)": {"highest_filled": -7.32, "lowest_empty": -1.53}}, "dipole_e_Å": 0.18, "other_bonds_since_the_reactants": "O96–Al126 formed"}, {"state": "the leaving gas", "is": "a molecule of CH₄", "lengths_Å": {"H124–C127": 1.09}, "bonded_neighbours_Å": {"H124": "C127 1.09", "C127": "H129 1.09, H128 1.09, H124 1.09, H130 1.09"}, "bader_charges_e": {"H124": -0.01, "C127": 0.02}, "homo_lumo_gap_eV": {"r²SCAN+rVV10": 9.74, "HSE06-D3(BJ)": 10.18}}]}, "structures": {"about": "Positions in Å of the reacting groups and the atoms that hold them, with the vacuum along +z. The slab is periodic in its plane, so two bonded atoms may be printed a cell apart. The minima and saddles are r²SCAN+rVV10's.", "the path's start": "O96 5.61 1.40 14.82; Hf98 7.58 1.93 14.74; O116 6.14 -1.06 16.03; O121 7.33 1.35 16.86; H124 8.20 1.42 17.26; Al126 6.38 -0.09 17.46; C127 7.24 -0.84 19.03; H128 6.64 -1.63 19.49; H129 7.47 -0.11 19.81; H130 8.19 -1.31 18.74; O134 4.61 0.26 17.39", "the saddle": "O96 5.61 1.38 14.86; Hf98 7.62 1.94 14.82; O116 6.14 -1.05 16.05; O121 7.37 1.56 16.85; H124 7.83 0.84 17.82; Al126 6.33 0.21 17.21; C127 7.71 -0.23 18.73; H128 6.85 -0.71 19.22; H129 8.18 0.35 19.53; H130 8.39 -1.03 18.41; O134 4.58 0.29 17.43", "the path's end": "O96 5.66 1.38 15.14; Hf98 7.72 1.98 14.85; O116 6.13 -1.01 16.06; O121 7.58 1.59 16.81; H124 7.79 0.03 18.85; Al126 6.22 0.58 16.79; C127 7.53 -1.02 19.02; H128 6.46 -1.18 18.91; H129 7.82 -1.28 20.04; H130 8.07 -1.64 18.31; O134 4.59 0.36 17.43"}, "run_times": ["search for the lowest product with the learned potential PET-MAD and D3(BJ), 2 runs (141 to 146 atoms): 445 to 610 s each on 16 vCPUs (AMD EPYC, Intel Xeon).", "first guesses at the step's saddles with the learned potential PET-MAD and D3(BJ), 2 runs (141 to 146 atoms): 489 to 741 s each on 16 vCPUs (AMD EPYC, Intel Xeon).", "relaxations with a learned potential, and not DFT, 2 runs (136 to 141 atoms): 9 to 54 s each on one shared H100.", "checks of the proposed structures with the learned potential PET-MAD and D3(BJ), 3 runs (141 to 146 atoms): 54 to 245 s each on 8 vCPUs (AMD EPYC).", "r²SCAN+rVV10 relaxation in our DFT code, with the learned potential PET-MAD choosing the steps, 11 runs (126 to 141 atoms): 44 to 161 s each on 16 vCPUs (AMD EPYC, Intel Xeon).", "r²SCAN+rVV10 single point in our DFT code, with a search for lower electronic states, 15 runs (126 to 141 atoms): 99 to 611 s each on 16 vCPUs (AMD EPYC, AMD EPYC 9755, Intel Xeon).", "r²SCAN+rVV10 relaxation of a molecule in our DFT code, with the learned potential PET-MAD choosing the steps, 3 runs (5 to 20 atoms): 16 to 57 s each on 8 vCPUs (AMD EPYC, Intel Xeon).", "r²SCAN+rVV10 single point of a molecule in our DFT code, with a search for lower electronic states, 3 runs (5 to 20 atoms): 15 to 68 s each on 8 vCPUs (AMD EPYC, Intel Xeon).", "search for the step's paths with the learned potential PET-MAD and D3(BJ) (141 atoms): 4,107 s on 16 vCPUs (AMD EPYC).", "searches for saddles and their ends with a learned potential, and not DFT, 3 runs (141 atoms): 6 to 106 s each on one shared H100.", "turning groups about their bonds, with no energies: 6 s on 4 vCPUs (AMD EPYC).", "r²SCAN+rVV10 search for saddles and their ends in our DFT code, with the learned potential PET-MAD choosing the steps (141 atoms): 2,425 s on 16 vCPUs (Intel Xeon).", "rev-vdW-DF2 single point of a molecule in our DFT code, with a search for lower electronic states (5 atoms): 13 s on 8 vCPUs (AMD EPYC).", "RPBE single point of a molecule in our DFT code, with a search for lower electronic states (5 atoms): 7 s on 8 vCPUs (AMD EPYC).", "HSE06-D3(BJ) single point of a molecule in our DFT code, with a search for lower electronic states (5 atoms): 13 s on 8 vCPUs (AMD EPYC).", "ωB97M-V single point of a molecule in our DFT code, with a search for lower electronic states (5 atoms): 31 s on 8 vCPUs (AMD EPYC).", "rev-vdW-DF2 single point in our DFT code, with a search for lower electronic states (141 atoms): 113 s on 16 vCPUs (AMD EPYC).", "RPBE single point in our DFT code, with a search for lower electronic states (141 atoms): 111 s on 16 vCPUs (AMD EPYC 9755).", "HSE06-D3(BJ) single point in our DFT code, with a search for lower electronic states (141 atoms): 26 s on one H100.", "ωB97M-V single point in our DFT code, with a search for lower electronic states (141 atoms): 62 s on one H100.", "rev-vdW-DF2 single points on 3 structures in our DFT code, with a search for lower electronic states (141 atoms): 233 s on 16 vCPUs (AMD EPYC).", "RPBE single points on 3 structures in our DFT code, with a search for lower electronic states (141 atoms): 243 s on 16 vCPUs (AMD EPYC).", "HSE06-D3(BJ) single points on 3 structures in our DFT code, with a search for lower electronic states (141 atoms): 65 s on one H100.", "ωB97M-V single points on 3 structures in our DFT code, with a search for lower electronic states (141 atoms): 190 s on one H100.", "r²SCAN+rVV10 force constants by finite differences in our DFT code, 4 runs (136 to 141 atoms): 412 to 2,178 s each on 16 vCPUs (AMD EPYC, Intel Xeon).", "r²SCAN+rVV10 force constants by finite differences in our DFT code (5 atoms): 55 s on 8 vCPUs (AMD EPYC)."]}